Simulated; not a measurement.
{"formula": "Sn2As2Te5", "space_group": "P-3m1", "property": "effective masses", "method": {"name": "r²SCAN+rVV10 without spin–orbit coupling or phonons, as the bare bands' conductivity masses, averaged over each edge's carriers at 300 K", "program": "The DFT code and BoltzTraP2 26.3.1"}, "notes": ["A carrier's mass is the harmonic mean over directions.", "The distance to the next band is the least at one k-point, among the states within 0.1 eV of the edge.", "Spin–orbit coupling on its heavy atoms can change the masses markedly.", "Coordinates of k are in the reciprocal axes of the conventional cell.", "The remaining notes are on the crystal's structure and ground state.", "With spin–orbit coupling a gap in r²SCAN+rVV10 is usually too narrow, so it needn't be nearer the real one than the gap without."], "caution": "Some of these results are doubtful; see the notes after them.", "structure": {"cell": {"a": 4.239, "c": 17.031}, "sites": [["Sn", "2d", "1/3", "2/3", 0.1148], ["As", "2c", 0, 0, 0.3325], ["Te", "1a", 0, 0, 0], ["Te", "2d", "1/3", "2/3", 0.419], ["Te", "2d", "1/3", "2/3", 0.7739]], "relaxed_in": "r²SCAN+rVV10", "starting_structure": "a calculated one, made by putting other elements into a structure from the Materials Project or the Crystallography Open Database and relaxing it with the learned potential PET-OMat"}, "values": {"electron_mass_mₑ": 0.11, "electron_masses_by_direction_mₑ": {"in the ab plane": 0.083, "along c": 0.42}, "electron_density_of_states_mass_mₑ": 0.62, "effective_density_of_conduction_states_at_300_K_per_cm3": 1.2e+19, "conduction_bottom_at": "near k = (0.06, 0.06, 0.02)", "distance_to_the_next_conduction_band_eV": 0.12, "hole_mass_mₑ": 0.11, "hole_masses_by_direction_mₑ": {"in the ab plane": 0.09, "along c": 0.18}, "hole_density_of_states_mass_mₑ": 0.52, "effective_density_of_valence_states_at_300_K_per_cm3": 9.4e+18, "valence_top_at": "near k = (0.1, 0, 0.3)", "distance_to_the_next_valence_band_eV": 0.38}, "ground_state": {"method": "r²SCAN+rVV10", "program": "dft", "energy_above_hull_meV_per_atom": 34, "magnetic_order": "none"}, "notes_on_the_results": {"notes": ["Spin–orbit coupling may invert these bands, which would make these masses false.", "The remaining notes are on the crystal's structure and ground state.", "In r²SCAN+rVV10, a gap as narrow as this crystal's is often half the real one, or less."], "on_the_method": {"known_error": "Spin–orbit coupling takes much of this crystal's gap, so these masses can be far off, which our tests don't cover."}}, "run_times": {"this_property": ["r²SCAN+rVV10 single point with band energies, 2 runs (9 atoms, 144 k-points): 13 s (bands at 2 k-points) and 16 s (bands at 27 k-points) on 4 vCPUs (AMD EPYC).", "r²SCAN+rVV10 single point with band energies, 5 runs (9 atoms, 144 k-points): from 14 s (bands at 244 k-points) to 24 s (bands at 320 k-points) on 16 vCPUs (AMD EPYC), summing to 93 s.", "BoltzTraP2, band interpolation and Boltzmann transport (9 atoms, 5 bands, 668 irreducible k-points): 19 s on 4 vCPUs (AMD EPYC).", "Together these used 28 vCPU-minutes."]}}